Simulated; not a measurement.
{"formula": "MgZn4Te5", "space_group": "P3m1", "property": "refractive index and optical absorption", "method": {"name": "r²SCAN with spin–orbit coupling, by independent particles, with the shift that would give HSE06's gap without the coupling, and without excitons, local fields or phonons", "program": "dft", "known_error": "In our tests it missed 15 measured gaps of compounds of Tl, Pb or Bi by 0.4 eV on average, mostly too low, and eight refractive indices were 4% too high."}, "notes": ["Each transition is smeared by 0.1 eV, which limits how well an onset is placed.", "The onsets share the error of HSE06's gap. In our tests on 150 semiconductors to which it gave 1 to 4 eV, HSE06 missed the measured gap by 0.3 eV on average, and was up to about 1 eV too narrow in ionic ones.", "The remaining notes are on the crystal's structure and ground state.", "The gap in r²SCAN+rVV10 is typically 20 to 30% too narrow, by our tests.", "With spin–orbit coupling a gap in r²SCAN+rVV10 is usually too narrow, so it needn't be nearer the real one than the gap without."], "caution": "Some of these results are doubtful; see the notes after them.", "values": {"refractive_index_at_long_wavelengths": 2.62, "electronic_permittivity": 6.87, "refractive_index_at_589_nm": 2.89, "birefringence_at_long_wavelengths": 0.01, "birefringence_at_589_nm": 0.001, "abbe_number": null, "onset_of_direct_absorption_at_1_per_μm_eV": 2.21, "onset_above_band_gap_eV": 0.2, "onset_of_direct_absorption_at_10_per_μm_eV": 3.28, "direct_absorption_at_589_nm_per_μm": 0.43, "efficiency_of_an_ideal_solar_cell_0.5_μm_thick_by_direct_absorption_percent": 17.2}, "structure": {"cell": {"a": 4.33, "c": 35.871}, "sites": [["Mg", "1a", 0, 0, 0], ["Mg", "1a", 0, 0, 0.206], ["Zn", "1a", 0, 0, 0.4065], ["Zn", "1a", 0, 0, 0.6025], ["Zn", "1a", 0, 0, 0.7985], ["Zn", "1b", "1/3", "2/3", 0.1025], ["Zn", "1b", "1/3", "2/3", 0.3086], ["Zn", "1b", "1/3", "2/3", 0.5045], ["Zn", "1b", "1/3", "2/3", 0.7005], ["Zn", "1b", "1/3", "2/3", 0.8964], ["Te", "1a", 0, 0, 0.0778], ["Te", "1a", 0, 0, 0.2838], ["Te", "1a", 0, 0, 0.4801], ["Te", "1a", 0, 0, 0.6761], ["Te", "1a", 0, 0, 0.8721], ["Te", "1b", "1/3", "2/3", 0.1759], ["Te", "1b", "1/3", "2/3", 0.3821], ["Te", "1b", "1/3", "2/3", 0.5781], ["Te", "1b", "1/3", "2/3", 0.7741], ["Te", "1b", "1/3", "2/3", 0.9699]], "relaxed_in": "r²SCAN+rVV10", "starting_structure": "a calculated one from the Alexandria database"}, "ground_state": {"method": "r²SCAN+rVV10", "program": "dft", "energy_above_hull_meV_per_atom": 17, "magnetic_order": "none"}, "notes_on_the_results": {"notes": ["Every transition is moved up by 0.43 eV, which without the coupling would make the least direct gap 2.29 eV, as in HSE06. The coupling narrows r²SCAN's least direct gap by 0.27 eV, to 1.59 eV, which the shift makes 2.02 eV. It narrows r²SCAN's band gap by 0.27 eV, and the same change turns the 2.29 eV in HSE06 into 2.02 eV.", "The polarisations' onsets lie close together: their spread, from where one reaches 1 per μm to where all do, is 0.04 eV.", "Up to 9 eV, the mean ε₂, smoothed, has peaks of 14 at 4.9 eV and 12 at 5.9 eV.", "Light of 589 nm lies above the direct gap, so the index there is the real part of a complex one, which we haven't tested and which can change fast with the wavelength. The mean index rises by 0.1978 from 656 to 486 nm, for an Abbe number of 9.6, which doesn't count, since the crystal absorbs at or near those wavelengths.", "Sunlight (AM1.5G) offers 14.2 mA/cm² above the band gap of 2.02 eV, of which a film 500 nm thick on a mirror, with no reflection at its front, absorbs 10.9. With only the radiative loss of a perfect absorber with that gap, a film's efficiency would be 17.2%.", "Without the coupling, by the same functional and shift, absorption would reach 1 per μm at 2.43 eV, which is 0.14 eV above its band gap of 2.29 eV; the spread between polarisations would be 0.10 eV; the index at 589 nm would be 2.85; a film's efficiency would be 13.6%.", "The remaining notes are on the crystal's structure and ground state.", "The ground state's band edges weren't searched for again with spin–orbit coupling, so its gap with that may be too wide."]}, "run_times": {"this_property": ["r²SCAN single point (20 atoms, 27 k-points): 21 s on 4 vCPUs (AMD EPYC).", "r²SCAN single point (20 atoms, 144 k-points): 19 s on 16 vCPUs (AMD EPYC).", "r²SCAN single point with band energies (20 atoms, 27 k-points, bands at 26 k-points): 19 s on 16 vCPUs (AMD EPYC).", "r²SCAN single point with band energies (20 atoms, 27 k-points, bands at 6 k-points): 29 s on 4 vCPUs (AMD EPYC).", "HSE06 single point with band energies (20 atoms, 27 k-points, bands at 1 k-point): 83 s on 16 vCPUs (AMD EPYC).", "r²SCAN+SOC single point with band energies (20 atoms, 27 k-points, with a search for the band edges over many further k-points): 28 s on 16 vCPUs (AMD EPYC).", "r²SCAN+SOC single point with independent-particle optics (20 atoms, 49 k-points, 1,323-point k-mesh for the optics, 206 empty bands): 78 min on 32 vCPUs (AMD EPYC).", "r²SCAN single point with independent-particle optics (20 atoms, 49 k-points, 1,323-point k-mesh for the optics, 103 empty bands): 8.3 min on 16 vCPUs (AMD EPYC).", "r²SCAN single point with independent-particle optics (20 atoms, 49 k-points, 103 empty bands): 28 min on 4 vCPUs (AMD EPYC).", "Together these used 47 vCPU-hours."]}}